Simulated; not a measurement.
{"formula": "Ni5(SeO3)4Cl2", "space_group": "P-1", "property": "magnetic ground state among collinear orders", "method": {"name": "r²SCAN+U (U = 2.4 eV on Ni)", "program": "dft", "known_error": "On oxides and halides with a U in our tests, it told rightly whether a magnet has a net moment or is an antiferromagnet in 158 of 184, missed measured ordered moments by 0.3 μB on average, and gave an order to 10 of 11 that really have none. Its competing phases and elements may have used any of our builds. Put on one zero, their energies agreed within 0.13 meV per atom in nine of ten, but about one magnetic run in fifty ended in another state."}, "notes": ["The moments are spins alone, and a site's is that within a sphere whose radius is about 0.4 of its atom's shortest bond.", "A label such as Ni1 counts that element's sites, in the structure's order.", "In our tests on oxides of divalent Mn or Ni, the gap in r²SCAN with a U was mostly too narrow, by up to 1.8 eV."], "caution": "Some of these results are doubtful; see the notes after them.", "values": {"magnetic_order": "ferrimagnetic", "kind_of_order_is_decided_in_this_method": false, "net_moment_μB_per_formula_unit": 2.0, "magnetisation_T": 0.07, "site_moments_μB": {"Ni1": 1.69, "Ni2": -1.69, "Ni3": -1.68, "Ni4": 1.68, "Ni5": 1.7, "Cl1": -0.08, "O1": 0.09, "O4": -0.05, "O6": 0.07, "O7": 0.06}, "list_of_orders": [{"order": "the ground state's order (spins opposed in all of the Ni3–Ni5 pairs at 2.93 Å, none of the Ni1–Ni4 pairs at 3.08 Å, none of the Ni1–Ni1 pairs at 3.09 Å, all of the Ni1–Ni3 pairs at 3.69 Å, all of the Ni1–Ni2 pairs at 3.70 Å, all of the Ni3–Ni4 pairs at 3.71 Å and all at 4.65 Å)", "energy_meV_per_magnetic_atom": -11.9}, {"order": "spins opposed in all of the Ni3–Ni5 pairs at 2.93 Å, all of the Ni1–Ni4 pairs at 3.08 Å, all of the Ni1–Ni1 pairs at 3.09 Å, all of the Ni1–Ni3 pairs at 3.69 Å, all of the Ni1–Ni2 pairs at 3.70 Å, all of the Ni3–Ni4 pairs at 3.71 Å and all at 4.65 Å", "energy_meV_per_magnetic_atom": -11.4}, {"order": "spins opposed in all of the Ni3–Ni5 pairs at 2.93 Å, all of the Ni1–Ni4 pairs at 3.08 Å, all of the Ni1–Ni1 pairs at 3.09 Å, none of the Ni1–Ni3 pairs at 3.69 Å, all of the Ni1–Ni2 pairs at 3.70 Å, all of the Ni3–Ni4 pairs at 3.71 Å and all at 4.65 Å", "energy_meV_per_magnetic_atom": -10.9}, {"order": "parallel spins", "energy_meV_per_magnetic_atom": 0}]}, "structure": {"cell": {"a": 8.114, "b": 9.302, "c": 9.414, "alpha": 101.92, "beta": 105.82, "gamma": 91.64}, "sites": [["Ni", "2i", 0.0358, 0.3861, 0.3696], ["Ni", "2i", 0.0864, 0.0109, 0.6772], ["Ni", "2i", 0.2361, 0.3076, 0.0575], ["Ni", "2i", 0.2565, 0.3935, 0.6941], ["Ni", "2i", 0.4225, 0.7554, 0.7745], ["Se", "2i", 0.1567, 0.6064, 0.9308], ["Se", "2i", 0.1754, 0.7348, 0.4061], ["Se", "2i", 0.2844, 0.1841, 0.389], ["Se", "2i", 0.446, 0.1165, 0.8247], ["Cl", "2i", 0.0183, 0.1305, 0.8983], ["Cl", "2i", 0.4503, 0.514, 0.2211], ["O", "2i", 0.0117, 0.6141, 0.4276], ["O", "2i", 0.0642, 0.1643, 0.3225], ["O", "2i", 0.0598, 0.4084, 0.1564], ["O", "2i", 0.107, 0.9033, 0.4658], ["O", "2i", 0.1967, 0.4262, 0.8955], ["O", "2i", 0.2101, 0.6349, 0.7695], ["O", "2i", 0.2844, 0.3661, 0.4793], ["O", "2i", 0.2799, 0.1789, 0.7004], ["O", "2i", 0.3273, 0.9554, 0.8082], ["O", "2i", 0.334, 0.1954, 0.2263], ["O", "2i", 0.3441, 0.7235, 0.5485], ["O", "2i", 0.4462, 0.2237, 0.9946]], "relaxed_in": "r²SCAN+U (U = 2.4 eV on Ni)", "starting_structure": "a calculated one from the Materials Project"}, "ground_state": {"method": "r²SCAN+U", "program": "dft", "energy_above_hull_meV_per_atom": 0}, "notes_on_the_results": {"notes": ["By their coarse meshes of k-points, the list's energies can be several meV off.", "The magnetic order is undecided, since the lowest states are too close to rank with confidence. One of them has opposed spins and no net moment, and the values are for another. Spins are opposed in all of the Ni3–Ni5 pairs at 2.93 Å and in none of the Ni1–Ni4 pairs at 3.08 Å. The pairs that Cl bridges at over 140° are Ni–Cl–Ni at 4.64 Å (146°), all opposed.", "This is the lowest state found from 55 collinear starts. The list's distances and energies, per Ni, are from rougher runs with fewer k-points, on the structure relaxed from parallel spins. With the two compared states relaxed and with the full k-points, this state lies 12.4 meV per Ni below parallel spins. The gap depends on the order: in r²SCAN+U and on the same k-points, another state, with opposed spins and no net moment, has a gap that is 0.09 eV wider. The list leaves out further states, from −10.7 up."]}}